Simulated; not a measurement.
{"formula": "ScZr8", "space_group": "I4/mmm", "property": "electric field gradients and quadrupole couplings", "method": {"name": "r²SCAN", "program": "dft", "known_error": "In our tests on 74 crystals, 83 quadrupole couplings of various elements lay typically 10% from the measured ones, and within 25% four times in five, though small ones can be far off."}, "notes": ["The gradients are for atoms at rest. Vzz is the tensor's principal value of largest size. A coupling is the size of eQVzz/h, for the isotope's tabulated quadrupole moment Q (Stone, IAEA, INDC(NDS)-0833, 2021). A site's number counts its element's sites in the structure's order."], "caution": "Some of these results are doubtful; see the notes after them.", "structure": {"cell": {"a": 9.659, "c": 4.51}, "sites": [["Sc", "2a", 0, 0, 0], ["Zr", "8h", 0.3331, 0.3331, 0], ["Zr", "8i", 0.3341, 0, 0]], "relaxed_in": "r²SCAN", "starting_structure": "a calculated one from the Alexandria database"}, "values": {"sites": {"Sc": {"Vzz_1e21_V_per_m2": 0.24, "asymmetry": 0.0, "Vzz_axis": "along c", "isotope": "45Sc", "quadrupole_coupling_size_MHz": 1.25, "highest_NQR_line_MHz": 0.269}, "Zr1": {"Vzz_1e21_V_per_m2": 0.4, "asymmetry": 0.95, "isotope": "91Zr", "quadrupole_coupling_size_MHz": 1.69, "highest_NQR_line_MHz": 0.451}, "Zr2": {"Vzz_1e21_V_per_m2": -0.57, "asymmetry": 0.45, "isotope": "91Zr", "quadrupole_coupling_size_MHz": 2.44, "highest_NQR_line_MHz": 0.708}}}, "ground_state": {"method": "r²SCAN", "program": "dft", "energy_above_hull_meV_per_atom": 88, "magnetic_order": "none"}, "notes_on_the_results": {"notes": ["At Zr1 and Zr2, a coarser mesh of k-points may change the gradient by up to a quarter, or by 0.04 × 10²¹ V/m² where it is small.", "Where the asymmetry is near 1, Vzz's sign and axis say little.", "The remaining notes are on the crystal's structure and ground state.", "The crystal lies 88 meV per atom above another structure of this formula, one built by analogy with a form of ScZr₂Zn₆, in space group P6/mmm."]}, "run_times": {"this_property": ["r²SCAN single point with electric field gradients, 2 runs (9 atoms): 7 s (1,029 k-points) and 8 s (2,187 k-points) on 16 vCPUs (AMD EPYC)."]}}